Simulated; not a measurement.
{"step": "SiIN(C(CH3)(NCH(CH3)2))(CH(CH3)2)* → SiN(C(CH3)(NCH(CH3)2))(CH(CH3)2)* + I*", "face": "NiSi(111)", "about": "Part of a network of reactions for the thermal atomic layer deposition of NiSi on itself. The slab was cut from the crystal at rev-vdW-DF2's lattice (a = 5.156, b = 3.364, c = 5.600 Å), and is 8.2 Å thick, with its lowest 57% of atoms held and Ni and Si outermost. In rev-vdW-DF2 it had the lowest surface energy, by only 1 to 3%, of 39 endings of 9 low-index faces that aren't polar, each in its smallest cell, at chemical potentials midway between those of the film's equilibria with its two neighbouring solids. In rev-vdW-DF2's tests of this slab with Cl, CO and an adatom, a finer k-mesh than the energies' moved an energy of adsorption by up to 0.01 eV (0.8%), a wider cell (where the site was the same) by 0.009 eV (0.7%), and more held layers by 0.03 eV (2.3%), where the percentages are of those energies' mean size.", "method": "Plane-wave PAW DFT in our DFT code. rev-vdW-DF2 made the structures and vibrations, from starts that learned potentials proposed, and r²SCAN+rVV10, optB88-vdW and RPBE are single points on those structures. optB88-vdW is close kin to rev-vdW-DF2, so their agreement shows little, and RPBE has no dispersion, so it binds large fragments too weakly. A star marks what is adsorbed. Each fragment is alone in its cell on a clean face, where a film that grows is crowded and rough. Energies are electronic, with no zero-point energy unless they say so. The slab is Ni56Si64, with its lowest 68 atoms held, in a cell of 1.54 nm² by 27.5 Å, with a dipole correction. Its k-mesh is 2×2 shifted for structures and 3×3 shifted for energies, which are extrapolated from a Gaussian smearing of 0.2 eV. Each energy had a search for lower electronic states. rev-vdW-DF2's also tested for a magnet, and the other methods have spin only where it found one. Wavenumbers are with the slab held still, so by the reduced mass the stretch of a bond to one of its atoms is too low, by up to about half where that atom is much the lighter. Reactants and products are each at their lowest found, and apart, from runs that aren't among those timed here. Atoms count as bonded within 1.22 times the sum of their covalent radii plus 0.1 Å, and hollows of different stacking aren't told apart.", "search": "The learned potential PET-MAD began 18 scans and 40 guesses with the bonds half made, and refined the lowest, which it also tried at 24 other places. Another learned potential climbed from 32 copies of the lowest tops. DFT tried 2 of the lowest paths, and a lower one may exist. Moves between sites and conformers are taken to be faster than the step. One calculator jumped between all these structures, which is the likely cause of any warning on its trajectory's energy.", "known_errors": ["Against 15 barriers of small molecules on Ru, Rh, Ir and NiAl, derived from measurements (three are those of functionals that match molecular beams, one of them RPBE), the mean absolute error was 0.41 eV (46% of the mean size) in rev-vdW-DF2, 0.50 (55%) in r²SCAN+rVV10, 0.35 (39%) in optB88-vdW and 0.16 (18%) in RPBE. On average rev-vdW-DF2 put the 7 from the gas 0.56 eV (77%) too low, the 5 splittings on the surface 0.29 eV (31%) too low and the 3 recombinations 0.28 eV (22%) too high. In rev-vdW-DF2, 29 differences between them of over 0.2 eV (0.87 on average) were 58% off, and 86% had the right sign. So rev-vdW-DF2 missed our pass mark (0.2 eV and 25%, with differences under 50% off and 85% right in sign). RPBE met it. Trends between faces are barely tested. No measured case had a halogen, a precursor or a large ligand, or was on Mo or a silicide.", "A random 162 steps were searched again on PET-MAD alone, about three times as hard and from another seed. In rev-vdW-DF2 its top was over 0.1 eV lower (about 14% of a typical barrier) in 24, and that much higher in 11. Only 10 of the lower ones were converged saddles that lead to the products, and those were at most 0.5 eV lower.", "As a test of the program alone, VASP made r²SCAN+rVV10 single points on the same structures for 1099 steps of smaller fragments without spin. Its barriers differed from our DFT code's by a mean 0.004 eV (0.6% of their mean size), and by at most 0.03."], "outcome": "The top is a saddle that was converged on DFT's forces, with a negative curvature along its mode. DFT relaxations from its two sides gave the structures before and after it. Those could stop at 0.05 eV/Å, so either may be a shelf and no true minimum.", "top_above_the_reactants_eV": {"rev-vdW-DF2": 0.1, "r²SCAN+rVV10": 0.21, "optB88-vdW": 0.1, "RPBE": -0.26, "range": "0.47 eV, 281% of their mean size (0.11 eV without RPBE)"}, "reaction_energy_eV": {"rev-vdW-DF2": -0.95, "r²SCAN+rVV10": -1.05, "optB88-vdW": -0.9, "RPBE": -1.62, "range": "0.72 eV, 64% of their mean size (0.15 eV without RPBE)", "signs": "agree"}, "rates": {"about": "By transition-state theory, at kT/h over the highest in free energy of the top and the two sides, with no tunnelling, diffusion or count of equivalent paths. Where two fragments meet, a constant is per site, and is to be multiplied by both coverages. The adsorbate's atoms vibrate harmonically on a rigid slab, with imaginary modes and those under 50 cm⁻¹ raised to that, which understates the entropy of what is loosely bound.", "°C": [200, 300, 400], "forward": {"rev-vdW-DF2_zero_point_change_to_the_top_eV": 0.03, "rev-vdW-DF2_prefactor_over_the_top_at_300_°C_per_s": "2.2e+13", "log10_rate_constant_per_s": {"rev-vdW-DF2": [12.0, 12.3, 12.4], "r²SCAN+rVV10": [10.8, 11.3, 11.6], "optB88-vdW": [12.0, 12.3, 12.4], "RPBE": [13.0, 13.1, 13.1], "range": [2.2, 1.8, 1.5], "range_without_RPBE": [1.2, 1.0, 0.8]}}, "backward": {"rev-vdW-DF2_zero_point_change_to_the_top_eV": -0.03, "rev-vdW-DF2_prefactor_over_the_top_at_300_°C_per_s": "1.2e+12", "log10_rate_constant_per_s": {"rev-vdW-DF2": [1.2, 3.1, 4.5], "r²SCAN+rVV10": [-1.0, 1.3, 2.9], "optB88-vdW": [1.8, 3.6, 4.9], "RPBE": [-4.9, -1.9, 0.2], "range": [6.7, 5.5, 4.7], "range_without_RPBE": [2.8, 2.3, 2.0]}}}, "in_rev-vdW-DF2": {"apart": {"SiIN(C(CH3)(NCH(CH3)2))(CH(CH3)2)*": "C to 1 Si; N to 1 Si (×2); Si to 1 Ni and 3 Si", "SiN(C(CH3)(NCH(CH3)2))(CH(CH3)2)*": "N to 1 Si; Si to 3 Ni and 3 Si", "I*": "I to 1 Si"}, "along_the_path": {"before": {"eV_against_the_top_on_the_structures_mesh": 0.0, "parting_Si18–I19_Å": 2.71, "bonded": "N to 1 Si; Si to 1 Ni and 3 Si"}, "top": {"eV_against_the_top_on_the_structures_mesh": 0.0, "parting_Si18–I19_Å": 2.8, "bonded": "N to 1 Si; Si to 1 Ni and 3 Si; I to 1 Si"}, "after": {"eV_against_the_top_on_the_structures_mesh": -0.62, "parting_Si18–I19_Å": 4.88, "bonded": "N to 1 Si; Si to 1 Ni and 4 Si; I to 1 Si"}}, "at_the_top": {"bonds_to_the_slab_Å": {"N6–Si(s)": [1.87], "Si18–Ni(s)": [2.29], "Si18–Si(s)": [2.43, 2.55, 2.62], "I19–Si(s)": [3.12]}, "own_bonds_Å": {"C1–C5": 1.51, "C5–N6": 1.33, "N6–C7": 1.51, "C7–C9": 1.53, "C7–C13": 1.53, "C5–N17": 1.38, "N17–Si18": 1.84, "Si18–I19": 2.8, "N17–C20": 1.51, "C20–C22": 1.53, "C20–C26": 1.52}, "bader_charge_e": -0.44, "bader_charges_e": {"C1": 0.02, "C5": 0.98, "N6": -1.36, "C7": 0.28, "C9": 0.02, "C13": 0.02, "N17": -1.35, "Si18": 0.86, "I19": -0.43, "C20": 0.31, "C22": 0.02, "C26": -0.01}, "work_function_eV": {"clean": 4.92, "with_it": 3.85}, "d_band_centre_of_the_bonded_atoms_when_clean_eV": -1.9, "largest_move_of_a_slab_atom_Å": 0.69, "wavenumbers_cm-1": "20 38 51 53 71 80 93 110 117 145 153 167 181 188 208 212 219 245 261 300 313 321 351 387 397 430 446 481 490 527 593 684 790 841 868 895 903 908 935 937 988 1001 1012 1086 1110 1114 1117 1150 1161 1281 1293 1297 1332 1345 1351 1354 1355 1368 1374 1417 1421 1423 1425 1429 1437 1444 1446 1450 1460 1487 2873 2924 2933 2933 2943 2959 2966 2989 2996 3000 3005 3012 3012 3016 3025 3026 3142", "structure_Å": "C1 0.00 0.00 4.25; H2 0.98 -0.18 4.71; H3 -0.73 -0.67 4.73; H4 -0.30 1.02 4.47; C5 0.09 -0.24 2.76; N6 -0.48 0.62 1.92; C7 -1.22 1.86 2.36; H8 -1.59 2.27 1.40; C9 -0.33 2.96 2.93; H10 -0.06 2.83 3.99; H11 0.59 3.06 2.35; H12 -0.88 3.92 2.85; C13 -2.49 1.57 3.18; H14 -3.04 0.71 2.75; H15 -2.29 1.36 4.24; H16 -3.14 2.45 3.12; N17 0.80 -1.34 2.36; Si18 2.03 -1.31 0.99; I19 4.24 -0.69 2.59; C20 0.74 -2.51 3.31; H21 0.94 -2.14 4.32; C22 -0.67 -3.11 3.25; H23 -0.78 -3.90 4.01; H24 -0.83 -3.57 2.26; H25 -1.45 -2.36 3.40; C26 1.78 -3.60 3.04; H27 2.81 -3.23 3.07; H28 1.60 -4.10 2.08; H29 1.67 -4.36 3.82; Si(s) -0.60 0.48 0.05; Si(s) 0.15 -1.76 -0.68; Ni(s) 1.63 0.36 -0.52; Si(s) 3.93 -0.25 -0.48; Si(s) 3.00 -3.21 -0.18"}}, "notes": ["Whatever has over nine atoms other than H is in a wider cell than the rest. Each energy is taken against its own cell's clean slab.", "In RPBE the top lies below the reactants or the products, so the barrier is only the rise to the higher of those."], "doubts": ["Some of these results are doubtful; see the notes after them."], "notes_on_the_results": {"doubts": ["SiIN(C(CH3)(NCH(CH3)2))(CH(CH3)2)* moves an atom of the slab by 0.86 Å, so it doesn't simply lie on the face as that was cut.", "On a rigid slab the saddle has no imaginary mode, so its lowest one is left out of the rates."]}, "run_times": ["a search for a fragment's poses with the learned potential PET-MAD (149 atoms): 1,493 s on 16 vCPUs (AMD EPYC).", "a search for a step's saddles with the learned potential PET-MAD (149 atoms): 1,544 s on 16 vCPUs (Intel Xeon).", "rev-vdW-DF2 search for a saddle and its ends in our DFT code, with the learned potential PET-MAD choosing the steps (149 atoms): 1,044 s on 16 vCPUs (AMD EPYC).", "rev-vdW-DF2 relaxation of a slab in our DFT code (120 atoms): 55 s on 16 vCPUs (AMD EPYC).", "rev-vdW-DF2 single point on a slab in our DFT code, with a search for lower electronic states, 3 runs (120 to 149 atoms): 36 to 838 s each on 16 vCPUs (AMD EPYC).", "r²SCAN+rVV10 single point on a slab in our DFT code, with a search for lower electronic states, 2 runs (120 to 149 atoms): 214 to 380 s each on 16 vCPUs (AMD EPYC).", "optB88-vdW single point on a slab in our DFT code, with a search for lower electronic states, 2 runs (120 to 149 atoms): 69 to 88 s each on 16 vCPUs (AMD EPYC).", "RPBE single point on a slab in our DFT code, with a search for lower electronic states, 2 runs (120 to 149 atoms): 54 to 114 s each on 16 vCPUs (AMD EPYC).", "searches for saddles and their ends with a learned potential, and not DFT (149 atoms): 36 s on one shared H100.", "rev-vdW-DF2 force constants of an adsorbate by finite differences in our DFT code, 5 runs (149 atoms): 965 to 2,587 s each on 16 vCPUs (AMD EPYC, Intel Xeon)."]}